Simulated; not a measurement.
{"formula": "Nb2FeAu", "space_group": "P4/mmm", "property": "magnetic ground state among collinear orders", "method": {"name": "r²SCAN", "program": "dft", "known_error": "On metals of V to Ni other than oxides and halides in our tests, it told rightly whether a magnet has a net moment or is an antiferromagnet in 82 of 96, made strong magnets' net moments 14% too large on average, and gave moments to 13 of 22 that have no magnetic order. Its competing phases and elements may have used any of our builds. Put on one zero, their energies agreed within 0.13 meV per atom in nine of ten, but about one magnetic run in fifty ended in another state."}, "notes": ["The moments are spins alone, and a site's is that within a sphere whose radius is about 0.4 of its atom's shortest bond.", "The values with spin–orbit coupling rest on a further run, with no atom moved and the spins started along c. All the others leave it out.", "r²SCAN puts the magnetic metals Cr, Fe and Co too low in energy beside many of their compounds, so one that has been made can seem unstable, most of all where that element is among its competing phases.", "Plain r²SCAN's moments in the antiferromagnetic metals that we tested were about right where the measured ones are large, but 1 to 2 μB too high where those are about 2 μB or less. Plain r²SCAN also gives moments, small or large, to many metals that have no magnetic order."], "caution": "Some of these results are doubtful; see the notes after them.", "structure": {"cell": {"a": 2.91, "c": 7.6}, "sites": [["Nb", "2g", 0, 0, 0.218], ["Fe", "1c", 0.5, 0.5, 0], ["Au", "1d", 0.5, 0.5, 0.5]], "relaxed_in": "r²SCAN", "starting_structure": "a calculated one from the Alexandria database"}, "values": {"magnetic_order": "antiferromagnetic", "kind_of_order_is_decided_in_this_method": true, "net_moment_μB_per_formula_unit": 0.0, "site_moments_μB": {"Fe": [2.1, -2.1]}, "with_spin_orbit": {"sizes_of_spin_moments_μB": {"Fe": 2.1}}, "without_it_on_the_same_k_points": {"sizes_of_spin_moments_μB": {"Fe": 2.11}}, "list_of_orders": [{"order": "the ground state's order (spins opposed in half of the Fe–Fe pairs at 2.91 Å and none at 7.59 Å)", "energy_meV_per_magnetic_atom": -24}, {"order": "spins opposed in half of the Fe–Fe pairs at 2.91 Å and half at 7.59 Å", "energy_meV_per_magnetic_atom": -24}, {"order": "spins opposed in half of the Fe–Fe pairs at 2.91 Å and all at 7.59 Å", "energy_meV_per_magnetic_atom": -24}, {"order": "spins opposed in all of the Fe–Fe pairs at 2.91 Å and none at 7.59 Å", "energy_meV_per_magnetic_atom": -21}, {"order": "parallel spins", "energy_meV_per_magnetic_atom": 0}]}, "ground_state": {"method": "r²SCAN", "program": "dft", "energy_above_hull_meV_per_atom": 112}, "notes_on_the_results": {"notes": ["By their coarse meshes of k-points, the list's energies can be several meV off.", "Spins are opposed in half of the Fe–Fe pairs at 2.91 Å and in all at 4.12 Å. The spins form alternating (100) layers, 2.9 Å apart.", "This is the lowest state found from 14 collinear starts. The list's distances and energies, per Fe, are from rougher runs with fewer k-points, on the structure relaxed from parallel spins. With the two compared states relaxed and with the full k-points, this state lies 28 meV per Fe below parallel spins. The list leaves out further states, from −11.5 up.", "In its magnetic order, a distortion strains the crystal by up to 1.1%, which is averaged out in the structure that is given."]}}